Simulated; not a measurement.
{"formula": "ZrIrZn11", "space_group": "C2/m", "property": "Mössbauer parameters", "of": {"nucleus": "193Ir"}, "method": {"name": "r²SCAN", "program": "dft", "known_error": "These runs use's own PAW data, which differ from the ground state's."}, "notes": ["Spin–orbit coupling is left out, which can move the gradients at and beside Ir. In our tests it moved some heavy elements' by next to nothing, and Bi's in Bi₂Se₃ by over half.", "Where the asymmetry is near 1, the signs and Vzz's axis say little."], "structure": {"cell": {"a": 5.067, "b": 12.367, "c": 6.551, "beta": 111.43}, "sites": [["Zr", "2a", 0, 0, 0], ["Ir", "2c", 0, 0, 0.5], ["Zn", "2d", 0, 0.5, 0.5], ["Zn", "4e", 0.25, 0.25, 0], ["Zn", "8j", 0.102, 0.3939, 0.2095], ["Zn", "8j", 0.1589, 0.1744, 0.3515]], "relaxed_in": "r²SCAN", "starting_structure": "a calculated one from the Alexandria database"}, "values": {"sites": {"Ir": {"isomer_shift_mm_per_s": -0.46, "quadrupole_splitting_mm_per_s": 0.69, "Vzz_1e21_V_per_m2": 3.9, "asymmetry": 1.0}}}, "ground_state": {"method": "r²SCAN", "program": "dft", "energy_above_hull_meV_per_atom": 58, "magnetic_order": "none"}, "notes_on_the_results": {"notes": ["The parameters are for atoms at rest. Velocities are for the γ ray of 73 keV. The splitting has the sign of eQVzz, for the ground level's tabulated quadrupole moment Q of +751 mb (Stone, IAEA, INDC(NDS)-0833, 2021).", "At Ir the asymmetry is so near 1 that the quadrupole splitting and Vzz have no sign.", "By Löwdin's projections in the DFT code, Ir's d orbitals hold 8.58 electrons, and dxy + dx²−y² − (dxz + dyz)/2 − dz² is +0.09, with z along the axis of Vzz. These counts move charge from anions to cations, so they compare only between sites with like neighbours, and to about 0.03 electron. A positive imbalance makes Vzz more positive, but uneven p orbitals, which aren't counted, often outweigh it.", "The isomer shift is against Ir metal, from the density at the nucleus by a straight line that is fitted to the measured shifts of 7 sites. So few sites make the known error itself unsure, and five of them are complex ions, which we calculated in salts of our own choice."]}, "run_times": {"this_property": ["r²SCAN single point with electric field gradients (13 atoms, 1,120 k-points): 22 s on 16 vCPUs (Intel Xeon).", "r²SCAN single point with electric field gradients on a coarser k-mesh as a check (13 atoms, 450 k-points): 32 s on 4 vCPUs (Intel Xeon).", "r²SCAN single point (13 atoms, 450 k-points): 17 s on 16 vCPUs (AMD EPYC).", "Together these used 13 vCPU-minutes."]}}